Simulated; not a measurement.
{"formula": "Pu2BrF4", "space_group": "R-3m", "property": "magnetic ground state among collinear orders", "method": {"name": "r²SCAN+U (U = 1 eV on Pu)", "program": "dft", "known_error": "Our tests don't give its error for the magnetic order of a compound of Np or Pu, and it can choose the wrong order, or give one to a crystal that really has none."}, "notes": ["The moments are spins alone, and a site's is that within a sphere whose radius is about 0.4 of its atom's shortest bond.", "The values with spin–orbit coupling rest on a further run, with no atom moved and the spins started along c. All the others leave it out. A small change in an actinide's spin doesn't show that the coupling matters little.", "The polarisation is averaged over about 0.1 eV.", "The moments on plutonium are the spins alone, without the orbital moment, which opposes the spin and is usually as large or larger. The real moments on plutonium, and their order, may be quite different, and in many such metals they vanish. With five 5f electrons plutonium's real moment is about 1 μB at most, and with six it is zero, so a larger spin here doesn't mean a larger real moment."], "caution": "Some of these results are doubtful; see the notes after them.", "values": {"magnetic_order": "ferromagnetic", "kind_of_order_is_decided_in_this_method": false, "net_moment_μB_per_formula_unit": 11.0, "magnetisation_T": 1.05, "site_moments_μB": {"Pu": 4.85}, "spin_polarisation_at_fermi_level_percent": 100, "whole_band_gap_of_the_insulating_spin_eV": 6.05, "with_spin_orbit": {"sizes_of_spin_moments_μB": {"Pu": 4.69}, "net_spin_moment_μB_per_formula_unit": 10.71}, "without_it_on_the_same_k_points": {"sizes_of_spin_moments_μB": {"Pu": 4.85}, "net_spin_moment_μB_per_formula_unit": 11.0}, "list_of_orders": [{"order": "parallel spins", "energy_meV_per_magnetic_atom": 0}, {"order": "spins opposed in none of the Pu–Pu pairs at 4.09 Å, all at 4.16 Å, all at 5.22 Å, none at 6.62 Å and none at 6.74 Å", "energy_meV_per_magnetic_atom": 0.0}, {"order": "spins opposed in none of the Pu–Pu pairs at 4.09 Å, half at 4.16 Å, half at 5.22 Å, none at 6.62 Å and none at 6.74 Å", "energy_meV_per_magnetic_atom": 0.3}, {"order": "spins opposed in none of the Pu–Pu pairs at 4.09 Å, all at 4.16 Å, none at 5.22 Å, all at 6.62 Å and all at 6.74 Å", "energy_meV_per_magnetic_atom": 2.6}]}, "structure": {"cell": {"a": 4.178, "c": 24.152}, "sites": [["Pu", "6c", 0, 0, 0.2371], ["Br", "3a", 0, 0, 0], ["F", "6c", 0, 0, 0.1372], ["F", "6c", 0, 0, 0.4254]], "relaxed_in": "r²SCAN+U (U = 1 eV on Pu)", "starting_structure": "a calculated one from the Alexandria database"}, "ground_state": {"method": "r²SCAN+U", "program": "dft", "energy_above_hull_meV_per_atom": 0}, "notes_on_the_results": {"notes": ["By their coarse meshes of k-points, the list's energies can be several meV off.", "The lowest calculated mixture of competing phases rests on the fitted energy of Pu, with which that metal's compounds can be off by 1 eV for each of its atoms. Alloys and other metal-rich compounds of Pu are left out in r²SCAN+U, and one of them might lower the mixture.", "The magnetic order is undecided, since the lowest states are too close to rank with confidence. One of them has opposed spins and no net moment, and the values are for another. The pairs that Br bridges at over 140° are Pu–Br–Pu at 6.70 Å (180°).", "This is the lowest state found from 12 collinear starts. The list's distances and energies, per Pu, are from rougher runs with fewer k-points, on the structure relaxed from parallel spins. With the full k-points, and relaxed only where that promised a gain, the best other state lies within 0.1 meV per Pu of it. The list leaves out further states, from +2.7 up.", "In its magnetic order, a distortion strains the crystal by up to 0.9% and shifts atoms by up to 0.05 Å, which is averaged out in the structure that is given. Before that averaging, Pu has 7 F at 2.40 to 2.63 Å.", "The electrons with a U may settle in several states, and this is the lowest that a search found in this cell. A run that starts from free atoms' orbitals, with high parallel spins, ends instead in another metallic state. That lies 24 meV per atom above the lowest state that a search of the orbitals finds, with both on a starting guess that a learned potential had relaxed and DFT hadn't.", "It is a half-metal, with its gap in the minority spin.", "The crystal comes out as a metal with its U, which suits insulators: a U favours moments, and an order of charges or orbitals that would open a gap can be missed."]}}